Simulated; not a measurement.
{"formula": "La5Sb4S", "space_group": "Immm", "property": "orbital make-up of the electronic states", "method": {"name": "r²SCAN+rVV10, with Löwdin's projections of the states", "program": "our DFT code", "known_error": "In our tests on 61 crystals, our DFT code and VASP agreed within 0.05 eV on a centre and 1 point on a share nine times in ten, but another choice of orbitals often changes a share by 10 to 60% of itself, and typically moves a centre by 0.1 eV, or by 0.3 for an early metal's d and 0.7 for a metal's p."}, "notes": ["Our DFT code projects the states on free atoms' orbitals, made orthogonal by Löwdin's method, and our own script averages over energy, so counts and shares are approximate.", "A shell's centre is the mean energy of the middle 80% of its filled states, over all its element's atoms, and its marks are the means around their 10% and 90% points. Its count includes its share of the bonds, so a formally empty shell has one too.", "Energies are from the Fermi level, and states are counted down to −12 eV, or −17 for La 5d, Sb 5s, Sb 5p and S 3p. A shell may have gaps between its marks, so its centre is a mean and needn't be a level. Weight in a distant band can pull a mark far out, and the centre too.", "Densities of states are of both spins, and are converged to about 5%, except beside narrow peaks and in dips. Those at the Fermi level are averaged over about 0.1 eV, so beside a steep edge they take in its tail.", "The rest of the states lies in shells that aren't named, such as most elements' outer s, or in no orbital, as between the atoms. Most metals' empty p shells aren't projected on, so their neighbours' counts and shares take in part of that weight.", "The d shell of La is wide enough to take in part of the neighbours' states, so its weight in the filled states and at the Fermi level can be too high.", "The f shell of La is empty in the free atom, so its count is mixed in from other states, and its weight in the filled states and at the Fermi level depends much on the projection.", "These states are calculated without spin–orbit coupling, which would split Sb 5p."], "structure": {"cell": {"a": 4.524, "b": 6.43, "c": 22.632}, "sites": [["La", "2a", 0, 0, 0], ["La", "4i", 0, 0, 0.2015], ["La", "4i", 0, 0, 0.4067], ["Sb", "4j", 0.5, 0, 0.0992], ["Sb", "4j", 0.5, 0, 0.3048], ["S", "2d", 0.5, 0, 0.5]], "relaxed_in": "r²SCAN+rVV10", "starting_structure": "a calculated one from the Alexandria database"}, "values": {"filled_shells": {"La 5d": {"electrons_per_atom": 2.0, "centre_eV": null, "lower_mark_eV": null, "upper_mark_eV": -1.0}, "La 4f": {"electrons_per_atom": 0.2, "centre_eV": -1.83, "lower_mark_eV": -4.6, "upper_mark_eV": -0.6}, "Sb 5s": {"electrons_per_atom": 1.5, "centre_eV": -8.98, "lower_mark_eV": -9.4, "upper_mark_eV": -8.6}, "Sb 5p": {"electrons_per_atom": 3.7, "centre_eV": -2.18, "lower_mark_eV": -3.1, "upper_mark_eV": -1.4}, "S 3p": {"electrons_per_atom": 4.7, "centre_eV": -4.15, "lower_mark_eV": -4.5, "upper_mark_eV": -3.3}}, "states_at_the_fermi_level_per_eV_per_atom": 0.28, "mean_states_per_eV_per_atom_in_ranges_from_the_fermi_level": {"−1.5 to 0 eV": 0.28, "−0.3 to 0 eV": 0.22, "0 to 0.3 eV": 0.32, "0 to 1.5 eV": 0.78}, "shares_at_the_fermi_level_percent": {"La 5d": 72, "Sb 5p": 12, "La 4f": 10, "S 3p": 1, "the rest": 4}, "states_at_the_fermi_level_per_eV_per_atom_of_its_element": {"La 5d": 0.4, "La 4f": 0.057, "Sb 5s": 0.001, "Sb 5p": 0.084, "S 3p": 0.028}}, "ground_state": {"method": "r²SCAN+rVV10", "program": "our DFT code", "energy_above_hull_meV_per_atom": 25, "magnetic_order": "none"}, "notes_on_the_results": {"notes": ["Part of La 5d lies far down, among the s bands, which pull its lower mark down to −7.6 eV, and can pull its centre too, which comes out at −2.69 eV, so neither is given as a value.", "Within 1.5 eV of the Fermi level the density of states, per eV and atom and averaged over about 0.1 eV, is highest (2.34) at the upper end of that range. Within 1.5 eV of the Fermi level it is lowest (0.054) at −0.65 eV."]}, "run_times": {"this_property": ["Our DFT code, r²SCAN+rVV10 single point with density of states (10 atoms, 8×8×8 k-mesh, 15×15×15 k-mesh for the density of states): 3.0 min on 16 vCPUs (Intel Xeon)."]}}